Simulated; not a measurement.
{"formula": "Ba2YBiO6", "space_group": "Fm-3m", "property": "shifts of the vibrations at Γ with pressure", "method": {"name": "harmonic modes at Γ, from force constants by perturbation theory in r²SCAN, in cells with 2% less and more volume, with the shape and atoms relaxed", "program": "The DFT code, with our own scripts for the modes and their slopes", "known_error": "In our tests on 14 insulators without moments, half of 62 measured slopes, all under 10 cm⁻¹ per GPa, were met within 0.4, and nine in ten within 1.1."}, "notes": ["A Grüneisen parameter is −d ln ν/d ln V, and a slope is that times the frequency over the bulk modulus, both at zero pressure and 0 K.", "A line whose frequency is imaginary or zero is given no shift.", "In our tests, two codes' Grüneisen parameters differed by up to 0.15 for lines above 170 cm⁻¹, and mostly by up to 0.4 for those from 90 to 150, and none under 90 was compared. For a line near 90 cm⁻¹ that pressure softens fast, they were −5.9 and −4.4.", "Polar modes are taken at their transverse frequencies.", "A negative frequency is an imaginary one.", "The vibrations are calculated without spin–orbit coupling, which can shift them with such heavy atoms.", "The remaining notes are on the crystal's structure and ground state.", "A real form can lie above another if it is made at high pressure or temperature. DFT can also misrank two forms, as r²SCAN puts rutile above anatase, and hcp Co above bcc.", "The gap in r²SCAN is typically 20 to 30% too narrow, by our tests."], "caution": "Some of these results are doubtful; see the notes after them.", "values": {"highest_mode_slope_cm-1_per_GPa": null, "highest_mode_gruneisen_parameter": null, "least_gruneisen_parameter_of_modes_from_50_cm-1": null, "modes": [{"frequency_cm-1": -103, "symmetry": "T1g", "allowed_in": "neither Raman nor infrared", "gruneisen_parameter": null, "slope_cm-1_per_GPa": null, "kinetic_energy_and_motion": "O 100%"}, {"frequency_cm-1": 80, "symmetry": "T1u", "allowed_in": "infrared", "gruneisen_parameter": null, "slope_cm-1_per_GPa": null, "kinetic_energy_and_motion": "Ba 56%, O 23%, Bi 19%"}, {"frequency_cm-1": 83, "symmetry": "T2g", "allowed_in": "Raman", "gruneisen_parameter": null, "slope_cm-1_per_GPa": null, "kinetic_energy_and_motion": "Ba 98%"}, {"frequency_cm-1": 181, "symmetry": "T2u", "allowed_in": "neither Raman nor infrared", "gruneisen_parameter": null, "slope_cm-1_per_GPa": null, "kinetic_energy_and_motion": "O 100%"}, {"frequency_cm-1": 215, "symmetry": "T1u", "allowed_in": "infrared", "gruneisen_parameter": null, "slope_cm-1_per_GPa": null, "kinetic_energy_and_motion": "Y 49%, O 46%"}, {"frequency_cm-1": 252, "symmetry": "T1u", "allowed_in": "infrared", "gruneisen_parameter": null, "slope_cm-1_per_GPa": null, "kinetic_energy_and_motion": "Bi 45%, Y 34%, O 21%"}, {"frequency_cm-1": 323, "symmetry": "T2g", "allowed_in": "Raman", "gruneisen_parameter": null, "slope_cm-1_per_GPa": null, "kinetic_energy_and_motion": "O 98%"}, {"frequency_cm-1": 549, "symmetry": "Eg", "allowed_in": "Raman", "gruneisen_parameter": null, "slope_cm-1_per_GPa": null, "kinetic_energy_and_motion": "O 100%; stretches Bi–O and Y–O"}, {"frequency_cm-1": 577, "symmetry": "T1u", "allowed_in": "infrared", "gruneisen_parameter": null, "slope_cm-1_per_GPa": null, "kinetic_energy_and_motion": "O 96%; stretches Bi–O and Y–O"}, {"frequency_cm-1": 719, "symmetry": "A1g", "allowed_in": "Raman", "gruneisen_parameter": null, "slope_cm-1_per_GPa": null, "kinetic_energy_and_motion": "O 100%; stretches Bi–O and Y–O"}], "bulk_modulus_GPa": 128}, "structure": {"cell": {"a": 8.604}, "sites": [["Ba", "8c", 0.25, 0.25, 0.25], ["Y", "4a", 0, 0, 0], ["Bi", "4b", 0.5, 0.5, 0.5], ["O", "24e", 0.2571, 0, 0]], "relaxed_in": "r²SCAN", "starting_structure": "a measured one from the Crystallography Open Database"}, "ground_state": {"method": "r²SCAN", "program": "dft", "energy_above_hull_meV_per_atom": 7, "magnetic_order": "none"}, "notes_on_the_results": {"notes": ["An imaginary frequency means that in r²SCAN the crystal would distort along that vibration. Moving the atoms along the vibration at 103i cm⁻¹ would lower the space group to I4/m, R-3 or C2/m, or further, depending on how its components are combined.", "No shift counts as a value, since the structure is unstable as calculated.", "Its harmonic spectrum, by frozen waves, has a mode of 103i cm⁻¹ at Γ, so the crystal may distort at 0 K, and all of this is for the undistorted structure.", "The remaining notes are on the crystal's structure and ground state.", "The crystal lies 7 meV per atom above another structure of this formula, one built by analogy with a form of Ba₂TbBiO₆, in space group C2/m."]}, "run_times": {"this_property": ["r²SCAN relaxation in a fixed cell, 3 runs (10 atoms, 6×6×6 k-mesh): from 9 s (2 steps) to 11 s (3 steps) on 4 vCPUs (AMD EPYC), summing to 30 s.", "r²SCAN DFPT Γ-point phonons with their ground state, 3 runs (10 atoms, 5×5×5 k-mesh): 16 to 17 s each on 16 vCPUs (AMD EPYC), summing to 49 s.", "Together these used 15 vCPU-minutes."]}}